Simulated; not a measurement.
{"formula": "Co(VO)2(PO4)2", "space_group": "P2_1/c", "property": "dielectric response", "method": {"name": "r²SCAN+U (U = 2.3 eV on Co and 1 eV on V) finite displacements for the vibrations and the Born charges, by forces and Berry phases, and HSE06 perturbation theory for the electronic permittivity, at 0 K, in its magnetic order and averaged over that order's domains", "program": "dft", "known_error": "In our tests of this method on magnetic insulators in which HSE06 gave a value, most of them with a U, the electronic permittivity was typically 5% from the measured one (12 crystals, whose mean errors reached 10%), and the static one typically 7% (15, many measured at room temperature, whose mean errors reached 21%)."}, "notes": ["Perturbation theory here doesn't take r²SCAN with spin, so the electronic permittivity is HSE06's, on the same structure.", "The indices and the reflectance, at normal incidence, hold well below the gap and above the vibrations, and the polarisability is by Clausius and Mossotti's relation. A single permittivity is a mean over directions, and the single index and the reflectance follow from the mean electronic permittivity. The principal indices are listed lowest first, and the birefringence is their spread.", "Tensors have x along a and y in the plane of a and b, and a Born tensor is that of the atom at its site's listed position, with a row for each direction of the field. An element's sites are numbered in the structure's order.", "The listed frequencies are harmonic, at Γ and transverse, with each degenerate set given once. Stability away from Γ wasn't calculated.", "The remaining notes are on the crystal's structure and ground state.", "In our tests on oxides, the gap in r²SCAN with a U missed measured ones by 0.5 eV on average, and was about as often too wide as too narrow.", "r²SCAN+U can choose the wrong magnetic order, or give one to a crystal that really has none."], "values": {"static_permittivity": 9.06, "electronic_permittivity": 3.68, "ionic_permittivity": 5.39, "refractive_index": 1.92, "principal_refractive_indices": [1.859, 1.867, 2.021], "birefringence": 0.162, "reflectance_below_the_gap": 0.099, "electronic_polarisability_Å3_per_formula_unit": 19.1, "static_permittivity_tensor": [[8.4, 0, -0.28], [0, 7.85, 0], [-0.28, 0, 10.9]], "electronic_permittivity_tensor": [[3.49, 0, -0.06], [0, 3.46, 0], [-0.06, 0, 4.08]], "born_charges_e": [{"site": "Co", "mean": 2.33, "tensor": [[2.12, -0.05, -0.33], [0.28, 2.5, -0.21], [-0.12, 0.12, 2.36]]}, {"site": "V", "mean": 4.54, "tensor": [[4.22, 0.31, -0.12], [0.65, 3.78, 0.15], [-0.32, -0.14, 5.62]]}, {"site": "P", "mean": 4.6, "tensor": [[4.66, 0.39, 0.23], [-0.09, 4.66, 0.28], [0.4, 0.52, 4.48]]}, {"site": "O1", "mean": -2.09, "tensor": [[-2.6, 0.56, -0.72], [0.57, -2.0, 0.57], [-0.85, 0.54, -1.67]]}, {"site": "O2", "mean": -1.99, "tensor": [[-1.85, 0.55, 0.61], [0.38, -2.47, -0.65], [0.57, -0.71, -1.66]]}, {"site": "O3", "mean": -1.98, "tensor": [[-1.26, -0.03, 0.87], [-0.07, -1.01, -0.42], [1.07, -0.5, -3.67]]}, {"site": "O4", "mean": -2.06, "tensor": [[-1.41, 0.66, 0.59], [0.71, -2.64, -1.18], [0.69, -1.41, -2.15]]}, {"site": "O5", "mean": -2.17, "tensor": [[-2.82, -0.89, -1.29], [-0.96, -1.57, -0.72], [-1.5, -0.83, -2.13]]}], "infrared_active_frequencies_cm-1": [121, 134, 142, 150, 164, 185, 188, 214, 217, 224, 224, 258, 269, 284, 290, 299, 310, 315, 316, 341, 359, 361, 365, 384, 414, 417, 442, 462, 487, 526, 559, 605, 619, 623, 628, 797, 896, 948, 967, 981, 1021, 1064, 1067, 1137, 1164], "permittivity_that_each_adds": [0.02, 0.03, 0.0, 0.03, 0.48, 0.15, 0.0, 0.02, 0.02, 0.18, 0.05, 0.02, 0.03, 0.01, 0.02, 0.08, 0.06, 0.16, 0.21, 0.3, 0.47, 0.02, 0.18, 0.02, 0.55, 0.54, 0.05, 0.07, 0.09, 0.01, 0.0, 0.03, 0.0, 0.0, 0.01, 0.55, 0.02, 0.14, 0.17, 0.22, 0.0, 0.17, 0.11, 0.01, 0.07], "other_optical_frequencies_cm-1": [92, 122, 147, 152, 155, 182, 191, 203, 215, 230, 252, 258, 263, 280, 314, 315, 333, 344, 356, 374, 383, 401, 406, 415, 448, 473, 561, 569, 605, 614, 616, 642, 795, 891, 937, 964, 1002, 1027, 1067, 1072, 1086, 1147], "highest_polar_longitudinal_frequency_cm-1": 1235}, "structure": {"cell": {"a": 7.289, "b": 7.304, "c": 7.356, "beta": 119.97}, "sites": [["Co", "2a", 0, 0, 0], ["V", "4e", 0.2623, 0.2228, 0.4611], ["P", "4e", 0.252, 0.6234, 0.249], ["O", "4e", 0.0538, 0.7489, 0.1452], ["O", "4e", 0.2274, 0.0027, 0.9058], ["O", "4e", 0.2358, 0.1609, 0.2328], ["O", "4e", 0.2658, 0.5083, 0.0849], ["O", "4e", 0.4406, 0.7512, 0.3601]], "relaxed_in": "r²SCAN+U (U = 2.3 eV on Co and 1 eV on V)", "starting_structure": "a calculated one from the Materials Project"}, "ground_state": {"method": "r²SCAN+U", "program": "dft", "energy_above_hull_meV_per_atom": 0, "magnetic_order": "antiferromagnetic"}, "notes_on_the_results": {"notes": ["Of the 5.39 that the ions add to the mean permittivity, 0.55 comes from the vibration at 797 cm⁻¹ (kinetic energy 81% O and 18% V), 0.55 from that at 414 cm⁻¹ (56% V and 37% O) and 0.54 from that at 417 cm⁻¹ (72% O and 24% V). The lowest vibration that adds 0.1 or more is at 164 cm⁻¹ (50% Co and 45% O), and adds 0.48. The polar vibrations' mean frequency, weighted by what each adds and taken over inverse squares, is 322 cm⁻¹. That leaves out those under 164 cm⁻¹, which together add only 0.08.", "The lowest optical vibration's kinetic energy is 91% O, and the highest one's 65% O and 35% P.", "The structure's symmetry forbids piezoelectricity.", "A comparison in PBEsol, with a U of 3.32 eV on Co and 2.4 eV on V, on the crystal relaxed again, gave no result. One of its runs stopped before its end. That relaxation, and any run in PBEsol with phonons or Berry phases, count in this record's times, but not in its values."]}, "run_times": {"this_property": ["r²SCAN+U finite-difference Γ-point phonons with their ground state (60 atoms, 24 k-points, spin-polarised): 1.8 h on 16 vCPUs (AMD EPYC).", "r²SCAN+U single point with Berry-phase polarisation, 91 runs (60 atoms, 48 k-points, spin-polarised): 9.4 to 27 min each on 16 vCPUs (AMD EPYC), summing to 28 h.", "HSE06 single point (60 atoms, 8 k-points, spin-polarised): 63 min on 16 vCPUs (AMD EPYC).", "HSE06 DFPT permittivity and Born charges with their ground state (60 atoms, 8 k-points, further k-points of its own for the field's response, spin-polarised): 17 min on 32 vCPUs (AMD EPYC).", "PBEsol+U single point, 3 runs (60 atoms, spin-polarised): from 35 s (18 k-points) to 94 s (60 k-points) on 16 vCPUs (AMD EPYC), summing to 2.8 min.", "PBEsol+U search for the lowest filling of the orbitals (60 atoms, 4 k-points, spin-polarised, light settings): 1.9 min on 16 vCPUs (AMD EPYC).", "PBEsol+U relaxation (60 atoms, 18 k-points, spin-polarised, 7 steps): 70 s on 16 vCPUs (AMD EPYC).", "PBEsol+U single point with band energies, 3 runs (60 atoms, 60 k-points, spin-polarised): from 1.8 min (bands at 11 k-points) to 2.9 min (bands at 38 k-points) on 16 vCPUs (AMD EPYC), summing to 7.3 min.", "PBEsol+U DFPT Γ-point phonons, permittivity and Born charges with their ground state, unfinished (60 atoms, 24 k-points, spin-polarised): 15 h on 16 vCPUs (AMD EPYC).", "Together these used 751 vCPU-hours."]}}